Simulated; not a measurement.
{"formula": "CsBa2PuO6", "space_group": "P2_1/c", "property": "refractive index and optical absorption", "method": {"name": "r²SCAN by independent particles, moved to HSE06's gap, without excitons, local fields, phonons or spin–orbit coupling", "program": "dft", "known_error": "We have no test on magnets, and in our tests on 54 other crystals with direct gaps over 1.2 eV, it missed the refractive index measured below the gap by 3% on average."}, "notes": ["In a magnet one shift for all transitions is crude, and those within an ion's own shell, which colour many such crystals, are missing. With Pu, spin–orbit coupling could lower the edge by anything from almost nothing to about 1.2 eV, and no value from this spectrum is corrected for that. If p, d or f levels of Pu form a band edge, spin–orbit coupling mixes them, which can brighten a weak or forbidden transition, though not one that parity forbids. r²SCAN misplaces the f levels of Pu, so the transitions from or to them are unreliable.", "Spin–orbit coupling, which is left out, splits a partly filled f shell, and may change the gap and this spectrum markedly.", "The onsets share the error of HSE06's gap. We have no test on such magnets, and in our tests on four magnetic dioxides of actinides HSE06 missed the measured gap by 0.3 eV on average.", "The remaining notes are on the crystal's structure and ground state.", "A partly filled 5f shell has several states in r²SCAN, and a calculation can end in one that is up to 0.1 eV per atom above the lowest, with another gap and another ranking of the magnetic orders.", "r²SCAN puts the filled 5f levels of plutonium too high and the empty ones too low, so the real gap may be much wider than r²SCAN's, as it was by 1.5 to 2 eV in our tests of three dioxides.", "With spin–orbit coupling a gap in r²SCAN is usually too narrow, so it needn't be nearer the real one than the gap without.", "r²SCAN can choose the wrong magnetic order, or give one to a crystal that really has none."], "caution": "The crystal's structure or ground state is in some doubt; see the notes after the results.", "values": {"refractive_index_at_long_wavelengths": 2.01, "electronic_permittivity": 4.04, "refractive_index_at_589_nm": 2.09, "refractive_index_at_589_nm_by_polarisation": {"at 21° from c": 2.08, "along b": 2.08, "at 12° from a": 2.11}, "birefringence_at_long_wavelengths": 0.032, "birefringence_at_589_nm": 0.031, "abbe_number": 16, "onset_of_direct_absorption_at_1_per_μm_eV": 3.49, "onset_above_band_gap_eV": 0.26, "onset_of_direct_absorption_at_10_per_μm_eV": 3.61, "direct_absorption_at_589_nm_per_μm": 0, "efficiency_of_an_ideal_solar_cell_0.5_μm_thick_by_direct_absorption_percent": 1.3}, "structure": {"cell": {"a": 6.283, "b": 6.84, "c": 10.998, "beta": 123.88}, "sites": [["Cs", "2a", 0, 0, 0], ["Ba", "4e", 0.2219, 0.0248, 0.7299], ["Pu", "2d", 0.5, 0, 0.5], ["O", "4e", 0.2132, 0.1472, 0.4842], ["O", "4e", 0.2381, 0.7074, 0.8739], ["O", "4e", 0.4449, 0.1296, 0.3203]], "relaxed_in": "r²SCAN", "starting_structure": "a calculated one from the Alexandria database"}, "ground_state": {"method": "r²SCAN", "program": "dft", "energy_above_hull_meV_per_atom": 0, "magnetic_order": "ferromagnetic", "kind_of_order_is_decided_in_this_method": false}, "notes_on_the_results": {"notes": ["Every transition is moved up by 1.13 eV, which makes the least direct gap 3.30 eV, as in HSE06. The band gap in HSE06 is 3.23 eV, and without a phonon or the flip of a spin nothing is absorbed between the two.", "The transition across r²SCAN's least direct gap, at Γ, is forbidden or nearly so: its Kane energy 2|p|²/m is under 0.01 eV. The first transition at that point whose mean Kane energy is 1 eV or more lies 2.78 eV higher.", "The polarisations' onsets lie close together: their spread, from where one reaches 1 per μm to where all do, is 0.02 eV.", "Up to 10 eV, the mean ε₂, smoothed by 0.1 eV, has peaks of 3.1 at 3.9 eV, 5.4 at 6.1 eV, 5.4 at 6.9 eV and 3.6 at 7.9 eV.", "The remaining notes are on the crystal's structure and ground state.", "The ground state's moments on plutonium are the spins alone, without the orbital moments that spin–orbit coupling brings. The real moments on plutonium, and their order, may be quite different, or they may vanish.", "The magnetic order is undecided, since the lowest states are too close to rank with confidence.", "The gap depends on the order: in r²SCAN and on the same k-points, another state, with opposed spins and no net moment, has a gap that is 0.07 eV wider."]}, "run_times": {"this_property": ["HSE06 single point with band energies, 2 runs (20 atoms, 24 k-points, bands at 6 k-points, spin-polarised): 10 to 12 min each on 16 vCPUs (Intel Xeon).", "PBEsol+U single point, 2 runs (20 atoms, 8 k-points, spin-polarised): 33 to 36 s each on 4 vCPUs (Intel Xeon).", "PBEsol+U search for the lowest filling of the orbitals (20 atoms, 8 k-points, spin-polarised, light settings): 2.8 min on 4 vCPUs (Intel Xeon).", "r²SCAN single point with independent-particle optics, 2 runs (20 atoms, 96 k-points, spin-polarised): 54 s (1 k-point for the optics, 76 empty bands) and 9.2 min (120 empty bands, k·p interpolation between the k-points) on 16 vCPUs.", "Together these used 9.0 vCPU-hours."]}}